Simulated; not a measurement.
{"formula": "AgNb3VS8", "space_group": "R3m", "property": "magnetic moments under pressure", "method": {"name": "r²SCAN+rVV10, from cells of slightly less and more volume with the shape and atoms relaxed, at 0 K", "program": "dft", "known_error": "In our tests of r²SCAN on three strongly magnetic metals, the net moment's fall with pressure was within 12% of the measured one in two of them, but three times too small in YFe₂, and in 29 crystals whose d ln m/d ln V was 1 or more, another meta-GGA found no magnetic order in half, and typically differed by a factor of two in the rest."}, "notes": ["Its molecules, chains or layers are only weakly bound to one another, so the modulus, and any slope per GPa, is rough.", "The remaining notes are on the crystal's structure and ground state.", "Without a U, r²SCAN+rVV10 can turn an insulating sulfide or selenide with moments into a metal, as r²SCAN did GaV₄S₈ in our tests, though most such metals had no gap in HSE06 either.", "r²SCAN+rVV10 can give a metal moments that are too large, or that the real one lacks, and can choose the wrong order."], "caution": "The crystal's structure or ground state is in some doubt; see the notes after the results.", "structure": {"cell": {"a": 3.32, "c": 75.868}, "sites": [["Ag", "3a", 0, 0, 0], ["Nb", "3a", 0, 0, 0.0457], ["Nb", "3a", 0, 0, 0.5357], ["Nb", "3a", 0, 0, 0.6143], ["V", "3a", 0, 0, 0.1227], ["S", "3a", 0, 0, 0.1817], ["S", "3a", 0, 0, 0.223], ["S", "3a", 0, 0, 0.4371], ["S", "3a", 0, 0, 0.4751], ["S", "3a", 0, 0, 0.6913], ["S", "3a", 0, 0, 0.7325], ["S", "3a", 0, 0, 0.9275], ["S", "3a", 0, 0, 0.9683]], "relaxed_in": "r²SCAN+rVV10", "starting_structure": "a calculated one, made by putting other elements into a structure from the Materials Project or the Crystallography Open Database and relaxing it with the learned potential PET-OMat"}, "values": {"log_moment_slope_with_log_volume": 0.8, "hydrostatic_bulk_modulus_GPa": 48.4}, "ground_state": {"method": "r²SCAN+rVV10", "program": "dft", "energy_above_hull_meV_per_atom": 46, "magnetic_order": "ferromagnetic", "kind_of_order_is_decided_in_this_method": false}, "notes_on_the_results": {"notes": ["With 2% less and more volume (steps of 0.02 in ln V), and the shape and atoms relaxed, in the same magnetic order, the pressure changes by +1.08 and −0.85 GPa, which is a bulk modulus of 48.4 GPa. Each 1% of volume changes a by 0.17% and c by 0.66%.", "The integral of the spin density's size, which is 0.19 μB per atom, changes by −1.60% when squeezed and by +1.60% when stretched, so d ln m/d ln V is 0.80. The net moment changes by −0.015 and +0.017 μB per formula unit.", "The remaining notes are on the crystal's structure and ground state.", "The crystal's relaxation moved far from the starting structure.", "The magnetic order is undecided, since the lowest states are too close to rank with confidence.", "The Nb and V ions lie on a symmetry axis and, by a rough count from the net moment, may have their d level partly filled. Uniform strains that split it led to no clearly lower state, but no run started from a Jahn–Teller distortion that alternates from ion to ion. So r²SCAN+rVV10 could have missed a gap that needs such a distortion, or an order of the orbitals or charges."]}, "run_times": {"this_property": ["r²SCAN+rVV10 relaxation in a fixed cell, 7 runs (13 atoms, 484 k-points, spin-polarised): from 35 s (3 steps) to 63 s (4 steps) on 16 vCPUs, summing to 5.8 min."]}}